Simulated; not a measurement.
{"formula": "Sr2CuO2Br2", "space_group": "I4/mmm", "property": "the electronic and static permittivities, Born charges and optical vibrations at Γ", "method": {"name": "the dielectric response, starting from the crystal as relaxed in PBE0", "program": "our DFT code", "run_in": "PBE0", "as_run": ["Our DFT code calculated the response to a field and the vibrations at Γ by perturbation theory in PBE0, for the relaxed crystal, in its magnetic order and averaged over that order's domains. The force constants come from a coarser k-mesh than usual, on which soft polar vibrations come out too soft."], "by_quantity": ["birefringence: PBE0, of the electrons alone, at long wavelengths; in size", "refractive index: PBE0, of the electrons alone, at long wavelengths"], "in_general": "Perturbation theory gives the electronic permittivity and, except in most magnets, the Born charges. Where it can't take the ground state's functional, another stands in. Harmonic vibrations give the ions' part. Against measurements, r²SCAN's electronic permittivity was typically 5% off (HSE06's 2%), at worst 31% high or 66% low, and the top frequency 3%. Across 120 crystals, r²SCAN's static permittivity was typically 4% off below 20, and 21% above. Our DFT code gives the electrons' response and force constants. A repeat uses VASP. Our own scripts take slopes where runs give only forces or Berry phases, impose symmetry and sum rules, find the modes, and apply Gonze and Lee's formulas."}, "caution": "Some of these results are doubtful; see the notes after them.", "structure": {"cell": {"a": 3.973, "c": 18.898}, "sites": [["Sr", "4e", 0, 0, 0.4119], ["Cu", "2a", 0, 0, 0], ["O", "4c", 0, 0.5, 0], ["Br", "4e", 0, 0, 0.1649]], "relaxed_in": "PBE0", "starting_structure": "a calculated one from the Materials Project"}, "values": {"electronic_permittivity": 3.6, "static_permittivity": 7.7, "refractive_index": 1.896, "birefringence": 0.173, "lowest_optical_vibration_at_Γ_in_cm⁻¹": 63, "highest_vibration_at_Γ_without_the_longitudinal_shift_in_cm⁻¹": 503, "highest_vibration_at_Γ_with_the_longitudinal_shift_in_cm⁻¹": 550}, "notes_on_the_results": {"notes": ["Our DFT code calculated the response to a field and the vibrations at Γ by perturbation theory in PBE0, for the relaxed crystal, in its magnetic order and averaged over that order's domains. The force constants come from a coarser k-mesh than usual, on which soft polar vibrations come out too soft.", "Electronic permittivity ε∞, with the ions held: 3.81 in the plane of a and b and 3.17 along c, with a mean of 3.60. Well below the gap and above the vibrations, the mean gives a refractive index of 1.896, and the birefringence is 0.173, with the lower index for a field along c.", "Born charges in e, as means over directions: Sr +2.34 (principal values +2.05, +2.48 and +2.48), Cu +2.04 (principal values +1.07, +2.53 and +2.53), O −2.19 (principal values −3.03, −2.00 and −1.54), Br −1.17.", "Static permittivity, with the ions free and the cell held: 8.73 in the plane of a and b and 5.69 along c, with a mean of 7.72. Of the 4.12 that the ions add to the mean, 1.08 comes from the vibration at 167 cm⁻¹ (kinetic energy 44% Sr, 43% Cu and 11% O), 1.01 from that at 336 cm⁻¹ (82% O and 17% Cu) and 0.83 from that at 103 cm⁻¹ (61% Br, 18% Cu and 15% Sr). The polar vibrations' mean frequency, weighted by what each adds and taken over inverse squares, is 155 cm⁻¹.", "Optical vibrations at Γ, without the longitudinal shift, in cm⁻¹: 63 (×2), 97, 103* (×2), 112*, 128 (×2), 146*, 167* (×2), 202, 243, 336* (×2), 384*, 503* (×2). Those marked * are infrared-active. The lowest one's kinetic energy is 72% Br and 28% Sr, and the highest one's 92% O. With the field that a long polar wave brings, the highest frequency in any direction is 550 cm⁻¹, and that vibration's kinetic energy is 87% O and 11% Cu."]}, "run_times": {"this_calculation": ["Our DFT code, PBE0 DFPT Γ-point phonons with their ground state (14 atoms, 15 k-points, spin-polarised): 16 min on 32 vCPUs (AMD EPYC).", "Our DFT code, PBE0 single point (14 atoms, 32 k-points, spin-polarised): 2.5 min on 16 vCPUs (AMD EPYC).", "Our DFT code, PBE0 DFPT permittivity and Born charges with their ground state (14 atoms, 32 k-points, spin-polarised): 10 min on 32 vCPUs (AMD EPYC).", "Together these used 14 vCPU-hours."]}}